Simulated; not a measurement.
{"formula": "Li3AsO4", "space_group": "Pmn2_1", "property": "Pockels effect", "method": {"name": "r²SCAN perturbation theory for χ⁽²⁾, the Raman tensors, the Born charges and the vibrations at Γ, in a clamped cell at 0 K and at low optical frequency", "program": "The DFT code, with our own scripts for combining those by Veithen, Gonze and Ghosez's formula", "known_error": "In our tests on ten bulk crystals with gaps over 1.5 eV in r²SCAN, a main entry was typically 16% from the measured one and 0.6 to 1.3 times it, but three or four times off against films of AlN and GaN, and other entries were rougher."}, "notes": ["r is in Voigt's notation, with x, y and z along a, b and c. Symmetry gives the entries that aren't listed, and all change sign in the inverted crystal.", "Each largest value is over all polarisations of the light and directions of the field. The field's sense, which isn't given, is the one that makes r positive, and its parts' signs follow that.", "A field E changes the refractive index n by −n³rE/2.", "The remaining notes are on the crystal's structure and ground state.", "The gap in r²SCAN is typically 20 to 30% too narrow, by our tests."], "values": {"largest_r_pm_per_V": 0.93, "largest_n3r_pm_per_V": 4.14, "largest_n3r_over_the_permittivity_along_the_field_pm_per_V": 0.7, "of_the_largest_r": {"light_polarised": "along c", "field": "along c", "electrons_part_pm_per_V": 0.11, "ions_part_pm_per_V": 0.83, "clamped_permittivity_along_the_field": 5.93, "vibrations_that_give_most": [{"frequency_cm-1": 800, "part_pm_per_V": 0.78, "kinetic_energy": "85% on O and 15% on As"}, {"frequency_cm-1": 809, "part_pm_per_V": -0.28, "kinetic_energy": "95% on O"}, {"frequency_cm-1": 805, "part_pm_per_V": 0.25, "kinetic_energy": "81% on O and 19% on As"}]}, "r_pm_per_V": {"r33": -0.93, "r13": 0.41, "r23": 0.34, "r51": 0.32, "r42": 0.19}, "electrons_parts_pm_per_V": {"r33": -0.11, "r13": 0.03, "r23": -0.12, "r51": 0.02, "r42": -0.11}, "ions_parts_pm_per_V": {"r33": -0.83, "r13": 0.38, "r23": 0.45, "r51": 0.29, "r42": 0.31}, "refractive_indices_for_light_polarised": {"along a": 1.629, "along b": 1.623, "along c": 1.643}}, "structure": {"cell": {"a": 6.25, "b": 5.366, "c": 4.943}, "sites": [["Li", "2a", 0, 0.1655, 0], ["Li", "4b", 0.2478, 0.331, 0.4999], ["As", "2a", 0, 0.8296, 0.4924], ["O", "2a", 0, 0.1285, 0.602], ["O", "2a", 0, 0.8245, 0.1498], ["O", "4b", 0.2219, 0.6804, 0.6047]], "relaxed_in": "r²SCAN", "starting_structure": "a calculated one from the Materials Project"}, "ground_state": {"method": "r²SCAN", "program": "dft", "energy_above_hull_meV_per_atom": 0, "magnetic_order": "none"}, "notes_on_the_results": {"notes": ["The electrons' response keeps r²SCAN's own gap, which is about 5.3 eV on its k-mesh, though a mesh can miss the band edges. The cell is clamped, as above its acoustic resonances, so the part that a piezoelectric strain adds is left out.", "The product n³r is largest for about the same light and field as r.", "The ratio of n³r to the clamped permittivity along the field is largest for about the same light and field as r."]}, "run_times": {"this_property": ["r²SCAN DFPT Raman tensors and χ⁽²⁾ with their ground state (16 atoms, 36 k-points, 80-point k-mesh for the density and further k-points of its own for the field's response): 39 s on 16 vCPUs (AMD EPYC).", "r²SCAN DFPT Γ-point phonons, permittivity and Born charges with their ground state (16 atoms, 72 k-points, further k-points of its own for the field's response): 28 s on 16 vCPUs (AMD EPYC).", "Together these used 18 vCPU-minutes."]}}